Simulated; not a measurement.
{"formula": "MgZnNi4O8", "space_group": "C2/m", "property": "refractive index and optical absorption", "method": {"name": "r²SCAN+U by independent particles, moved to HSE06's gap, without excitons, local fields, phonons or spin–orbit coupling", "program": "dft", "known_error": "We have no test on magnets, and in our tests on 54 other crystals with direct gaps over 1.2 eV, it missed the refractive index measured below the gap by 3% on average."}, "notes": ["The onsets share the error of HSE06's gap. In our tests on 44 magnetic insulators of 3d metals, HSE06 missed the measured gap, mostly an edge of absorption, by 0.7 eV on average, and was usually too wide.", "The remaining notes are on the crystal's structure and ground state.", "In our tests on oxides of divalent Mn or Ni, the gap in r²SCAN with a U was mostly too narrow, by up to 1.8 eV.", "r²SCAN+U can choose the wrong magnetic order, or give one to a crystal that really has none."], "caution": "Some of these results are doubtful; see the notes after them.", "values": {"refractive_index_at_long_wavelengths": 2.37, "electronic_permittivity": 5.63, "refractive_index_at_589_nm": 2.58, "refractive_index_at_589_nm_by_polarisation": {"at 11° from c": 2.39, "at 25° from a": 2.57, "along b": 2.76}, "birefringence_at_long_wavelengths": 0.282, "birefringence_at_589_nm": 0.366, "abbe_number": null, "onset_of_direct_absorption_at_1_per_μm_eV": 2.61, "onset_above_band_gap_eV": 0.7, "onset_of_direct_absorption_at_10_per_μm_eV": 3.24, "direct_absorption_at_589_nm_per_μm": 0, "efficiency_of_an_ideal_solar_cell_0.5_μm_thick_by_direct_absorption_percent": 8.5}, "structure": {"cell": {"a": 10.135, "b": 5.729, "c": 5.957, "beta": 125.31}, "sites": [["Mg", "2a", 0, 0, 0], ["Zn", "2b", 0, 0.5, 0], ["Ni", "2c", 0, 0, 0.5], ["Ni", "2d", 0, 0.5, 0.5], ["Ni", "4f", 0.25, 0.25, 0.5], ["O", "4i", 0.247, 0, 0.702], ["O", "4i", 0.2517, 0, 0.2954], ["O", "8j", 0.0242, 0.2489, 0.2744]], "relaxed_in": "r²SCAN+U (U = 2.4 eV on Ni)", "starting_structure": "a calculated one from the Materials Project"}, "ground_state": {"method": "r²SCAN+U", "program": "dft", "energy_above_hull_meV_per_atom": 41, "magnetic_order": "antiferromagnetic"}, "notes_on_the_results": {"notes": ["Every transition is moved up by 1.19 eV, which makes the least direct gap 2.04 eV, as in HSE06. The band gap in HSE06 is 1.91 eV, and without phonons nothing is absorbed between the two.", "The transition across r²SCAN+U's least direct gap is forbidden or nearly so: its Kane energy 2|p|²/m is under 0.01 eV. No transition at that point up to 3.0 eV higher has a mean Kane energy of 1 eV.", "Direct absorption that is under 1 per μm, but can still matter in a thick piece, begins at the least direct gap of 2.04 eV.", "The polarisations' onsets lie close together: their spread, from where one reaches 1 per μm to where all do, is 0.04 eV.", "Up to 9 eV, the mean ε₂, smoothed by 0.1 eV, has a peak of 8.5 at 4.1 eV.", "The mean index rises by 0.2248 from 656 to 486 nm, for an Abbe number of 7.0, which doesn't count, since the crystal absorbs at or near those wavelengths.", "Sunlight (AM1.5G) offers 16.6 mA/cm² above the band gap of 1.91 eV, of which a film 500 nm thick on a mirror, with no reflection at its front, absorbs 5.8 by direct transitions. With only the radiative loss of a perfect absorber with that gap, a film's efficiency would be 8.5%. That is as uncertain as the absorption near the edge.", "The shift exceeds the gap that it corrects, so the strength of the absorption near the edge is uncertain. Where that absorption is strong, the index is uncertain too, even at long wavelengths. In a magnet one shift for all transitions is crude, and those within an ion's own shell, which colour many such crystals, are missing."]}, "run_times": {"this_property": ["HSE06 single point with band energies (28 atoms, 24 k-points, bands at 4 k-points, spin-polarised): 87 s on 16 vCPUs (AMD EPYC).", "r²SCAN+U single point with independent-particle optics (28 atoms, 160 k-points, 40-point k-mesh for the optics, 251 bands, k·p interpolation between the k-points, spin-polarised): 2.6 min on 16 vCPUs (AMD EPYC).", "r²SCAN+U single point with independent-particle optics (28 atoms, 160 k-points, 1 k-point for the optics, 74 empty bands, spin-polarised): 87 s on 16 vCPUs (AMD EPYC).", "Together these used 88 vCPU-minutes."]}}